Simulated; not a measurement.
{"formula": "Sr3HfV2O9", "space_group": "C2", "property": "band gap", "method": {"name": "HSE06, without phonons or spin–orbit coupling, but for the values that name the coupling", "program": "dft", "known_error": "In our tests on seven magnetic oxides of Ti or V, HSE06's gap was 0.9 to 2.2 eV wider than the measured one."}, "notes": ["Whether the gap is direct is judged in the zone of the magnetic cell, which is twice as large as the crystal's primitive cell and folds its bands.", "HSE06 can hold up moments and open a false gap in a compound that is really a metal, as many with one d electron or a mixed valence are.", "That is with the moments along c, and is only an estimate, since a magnet's band edges may be other states in the two methods.", "The remaining notes are on the crystal's structure and ground state.", "r²SCAN+U can choose the wrong magnetic order, or give one to a crystal that really has none.", "A U can give moments to a compound with one d electron that really has none, as it does the metal SrVO₃, and VO₂, whose ions really pair.", "With a U, an order of the d orbitals can distort a crystal far more than it really does."], "structure": {"cell": {"a": 9.714, "b": 5.549, "c": 6.838, "beta": 90.98}, "sites": [["Sr", "2a", 0, 0, 0], ["Sr", "4c", 0.1658, 0.5008, 0.3278], ["Hf", "2b", 0, 0.0014, 0.5], ["V", "4c", 0.1664, 0.5032, 0.8401], ["O", "2a", 0, 0.4882, 0], ["O", "4c", 0.0863, 0.7483, 0.6791], ["O", "4c", 0.0892, 0.2658, 0.6732], ["O", "4c", 0.1697, 0.0034, 0.3262], ["O", "4c", 0.2499, 0.718, 0.0044]], "relaxed_in": "r²SCAN+U (U = 1 eV on V)", "starting_structure": "a calculated one from the Alexandria database"}, "values": {"band_gap_eV": 2.22, "gap_type": "indirect", "least_direct_gap_eV": 2.32, "band_gap_with_spin_orbit_eV": 2.22, "sizes_of_the_largest_moments_within_atomic_spheres_μB": {"V": 0.75}}, "ground_state": {"method": "r²SCAN+U", "program": "dft", "energy_above_hull_meV_per_atom": 19, "band_gap_eV": 0.75, "band_gap_with_spin_orbit_eV": 0.75, "magnetic_order": "antiferromagnetic"}, "notes_on_the_results": {"notes": ["Spin–orbit coupling doesn't change the gap in r²SCAN+U on this structure, and so is taken not to change HSE06's.", "The remaining notes are on the crystal's structure and ground state.", "The crystal's relaxation began in space group P-3m1 with 15 atoms in the primitive cell, and didn't keep that symmetry."]}, "run_times": {"this_property": ["HSE06 single point with band energies (30 atoms, 18 k-points, bands at 8 k-points, spin-polarised): 4.4 min on 16 vCPUs (AMD EPYC)."]}}